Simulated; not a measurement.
{"material": "amorphous B₁O₁.₀₉N₀.₂₇ on monolayer MoSe₂", "family": "amorphous insulators on monolayer channels", "design": {"channel": "MoSe2", "host": "B", "guest": null, "share": 0.4, "nitrogen": 0.2}, "what": "band alignment of amorphous B₁O₁.₀₉N₀.₂₇ and monolayer MoSe₂, as the mean of 16 stacks", "method": "A stack is periodic, with one perfect trigonal prismatic sheet of 12 formula units between the two faces of a film of the insulator. The film was melted and quenched alone by the learned potential PET-MAD, with every mass set to 25 u, and four hydrogens on each face, which extra anions balance (two H₂O in an oxide). Restraints kept it within 21 Å, the anions apart, and each hydrogen on an anion near its face. That potential, with D3's dispersion, laid the sheet on the film and set the stack's height. Then r²SCAN+rVV10 relaxed its atoms for up to about eight steps at Γ, and r²SCAN at one other k-point lined up the sheet and the film's middle by the potentials at their atoms. The insulator's edges are medians over 6 cells of the glass alone, which PET-MAD quenched and r²SCAN relaxed. They are from PBE0 with 1/ε∞ of exact exchange, in one snapshot of PET-MAD's zero-point and 300 K vibrations. The sheet is cut from the 2H crystal, as r²SCAN+rVV10 relaxes that. Its edges are the free sheet's in HSE06, each moved as spin–orbit coupling moves r²SCAN's. The code is our DFT code, but for the crystal, the spin–orbit shifts and the glass's ε∞, which are VASP's. The optical permittivity is from r²SCAN in VASP.", "check_against_measurements": {"summary": "This method failed its check, against 20 barriers for holes by photoemission on MoS₂ and WS₂ of one or more layers. A change of insulator was 1.31 eV off (root mean square), where 0.5 was allowed and predicting no change gives 1.28. The values were 1.0 eV off, and the worst, one each of TiO₂ and ZnO, 2.5 eV. Three changes of channel on silica were 0.95 eV off, against 0.57. Six conduction edges by internal photoemission were from 0.4 eV too low to 1.4 eV too high. These figures are from before hydrogen was tethered to the anions in the melt. The channel's gap, which the barrier for electrons subtracts, is unchecked, as are the density, the permittivity and the bonds.", "properties": {}}, "caveats": ["The barriers rest on the dipoles of the film's faces, which the potential and the assumed amount of hydrogen set, and the standard errors leave that out. The potential feels no long-range field, and nothing keeps a film unpolarised. So a stack's barriers are for the film's middle, between faces whose own can differ by 2 eV. An insulator that is grown on a sheet may meet it quite differently, and its screening of the sheet's gap isn't included.", "A stack has a gap if r²SCAN gives it over 0.3 eV at its one k-point. The others are averaged in, and the mean is unsound if they are the majority.", "By our own rule, a cell is partly crystallised if its cations' strongest Bragg peak is over half a perfect crystal's. Glassy ones have 0.15 to 0.4 of it, and some lie between.", "The hybrid's gaps of these glasses can miss those of real films by about 2 eV either way. Silica's is 9.9 eV against a measured 8.9 (Afanas'ev and Stesmans, 2000).", "The quick quench leaves defects in some films, such as molecules of water, or silicon with under four anions."], "percent_of_stacks_with_a_gap": 81.25, "channel_gap_ev": 1.799, "values": {"electron_barrier_ev": 2.953, "hole_barrier_ev": 3.617, "insulator_gap_ev": 8.369, "density_g_cm3": 1.68, "optical_permittivity": 2.234}, "standard_errors_of_sampling": {"electron_barrier_ev": 0.26, "hole_barrier_ev": 0.24, "insulator_gap_ev": 0.214, "density_g_cm3": 0.041, "optical_permittivity": 0.045}, "standard_deviation_between_stacks_ev": 0.854, "with_the_glass_edges_from": {"r2scan": {"electron_barrier_ev": 2.007, "hole_barrier_ev": 1.496}, "hse06": {"electron_barrier_ev": 2.234, "hole_barrier_ev": 2.216}, "dielectric_dependent_pbe0_at_rest": {"electron_barrier_ev": 3.189, "hole_barrier_ev": 3.775}}, "partly_crystallised_but_counted_with_the_rest": {"stacks": "0 of 16", "cells_of_the_glass": "0 of 6"}, "estimate_for_four_sheets": {"how": "No such stack was calculated. Four free sheets' edges are placed by the potentials at their outermost sheet's atoms, in the monolayer's line-up. They are from a 6×6 k-mesh, which can widen the gap by about 0.1 eV.", "electron_barrier_ev": 2.992, "hole_barrier_ev": 3.838, "channel_gap_ev": 1.539}, "definitions": "The barrier for holes is the channel's valence edge less the insulator's, and that for electrons is the insulator's conduction edge less the channel's. By our own rule, the glass's valence edge passes over one filled level for every 20 anions, which in oxides usually puts it 0.2 to 0.7 eV under the highest, and with nitrogen can put it further. Its conduction edge passes over up to as many empty levels that are spread over fewer than ten atoms.", "run_times": ["r²SCAN and HSE06 on the channel in our DFT code, 2 runs (3 to 12 atoms): 10 to 58 s each on 16 vCPUs (AMD EPYC).", "melt, quench and vibrations of the glass with PET-MAD, 6 runs (137 atoms): 1,628 to 3,449 s each on 4 vCPUs (AMD EPYC, Intel Xeon).", "r²SCAN relaxation of the glass in our DFT code, 6 runs (137 atoms): 357 to 791 s each on 16 vCPUs (AMD EPYC, Intel Xeon).", "levels of the glass in our DFT code, once with HSE06 and twice with dielectric-dependent PBE0, 6 runs (137 atoms): 206 to 301 s each on 16 vCPUs (AMD EPYC).", "melt and quench of the film with PET-MAD, 16 runs (170 atoms): 2,036 to 6,498 s each on 4 vCPUs (AMD EPYC, Intel Xeon).", "relaxation of the sheet on the film with PET-MAD and D3, 16 runs (206 atoms): 356 to 1,137 s each on 4 vCPUs (AMD EPYC, Intel Xeon).", "r²SCAN+rVV10 relaxation of the stack in our DFT code, 16 runs (206 atoms): 74 to 151 s each on 16 vCPUs (AMD EPYC, Intel Xeon)."]}